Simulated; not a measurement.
{"material": "amorphous SiO₂/largely crystalline HfO₂ with an oxide layer of Ge, at 3.6×10¹⁴ cations/cm²", "family": "thinner and thicker dipole layers between amorphous silica and largely crystalline hafnia", "design": {"dopant": "Ge", "codopant": null, "share": 50, "cations": 4}, "added_cations_1e14_per_cm2": {"Ge": 3.63}, "method": "Learned potentials made this structure. NEP89 quenched the two films, and PET-MAD relaxed them, and then, with every mass set to 25 u, melted the middle of the stack at 5000 K, held it at 3200 K for 4.5 ps, cooled it to 1400 K in 9 ps and then to 100 K, and relaxed it. r²SCAN at 500 eV (PAW, Γ point, dipole correction) then relaxed it for up to 12 steps, towards 0.12 eV/Å. Atoms tagged 0 stayed where the potentials put them, and those tagged 2 moved as one body. The undoped stacks' and crystalline oxides' values were calculated beforehand in the DFT code, with the same PAW files. A threshold shift is the vacuum step of a blank, which is the same stack with a layer of HfO₂, less this stack's. The blank's layer has as many cations as this one. What HSE06 adds to the blank is taken from a blank with eight. No cell was tested for whether bonds still join the silica to the hafnia.", "check_against_measurements": "At this dose the method failed its check. With La, Al and Y, mean shifts from the blank were 0.165 V off, where predicting no shift gives 0.166, though the three came out in the measured order. From the stack with no layer, which wasn't the check's zero, they were 0.05 V off. The measured values were interpolated or scaled from other doses, and the other elements and quantities are unchecked at this one. No measured shift was compared for Ge.", "limits": "There is no silicon channel, gate metal or fixed charge, and the layer was put at the interface by hand. The potentials have no explicit long-range electrostatics. PET-MAD's energies favour large dipoles more than r²SCAN's do, so it probably exaggerates differences between layers. The slab's free faces can set its gap. The melt's height is fixed by an assumed volume for each oxide, which the added thickness mostly repeats.", "note": "This is one small glass. Its step scatters from glass to glass by 0.6 to 1.2 V, depending on the layer, so only the mean of many is a prediction. A state's shares are as the DFT code divides it among the atoms, and another division would give other shares.", "zero_of_the_shifts": "The blank only adds HfO₂ to HfO₂, which should shift nothing, yet its vacuum step lies 0.21 ± 0.05 V from that of the stack with no layer, for an unknown cause. So the zero of these shifts is unsure by about that much, and those from the blank were mostly more negative than the measured ones.", "threshold_shift_of_all_cells_V": {"mean": 0.013, "standard_error": 0.075, "cells": 125, "mean_from_the_stack_with_no_layer": 0.232}, "r2SCAN": {"vacuum_step_hafnia_less_silica_eV": -1.788, "slab_gap_eV": 4.374, "highest_filled_state_shares": {"O": 0.95, "Si": 0.0, "Hf": 0.03, "Ge": 0.01}, "lowest_empty_state_shares": {"O": 0.43, "Si": 0.01, "Hf": 0.5, "Ge": 0.06}, "threshold_shift_V": 0.6, "largest_force_left_eV_per_angstrom": 0.102, "dopants": {"Ge": {"effective_coordination_number": 4.08, "oxygen_bond_angstrom": 1.781, "share_of_its_oxygens_on_Si": 0.33, "share_of_its_oxygens_on_Hf": 0.6}}, "Si_O_Si_bridges": 42, "oxygens_on_one_Si": 12, "O_O_bonds": 0}, "structure_from_the_learned_potentials": {"cell_angstrom": [10.5, 10.5, 28.0], "elements": "O O O O O O Si O O O O O Si Si O O Si O O Si O O Si Si O O O Si O Si Si O O O O O Si O O O Si O O Si Si Si O Si Si Si Si Si O O Si Si O O O O O Si O O Si O O O O O O O Hf O Hf Hf O Hf Hf Hf O Hf O O O O O O O Hf Hf O Hf Hf O O O O Hf O O O Hf O O O O Hf O O O O O Hf O O O Hf Hf Hf O Hf O O O Hf Hf O O O O O O O O O O Hf Hf O O O Hf O O Ge O Ge Ge O O O O Ge O O", "tags": "110111010000111101000011111101010110011010100010111110011111100110000001211121212222122121212111212211212112111221112111122221221122122221211122111111111111", "positions_angstrom": [[6.988, 1.982, 11.484], [4.029, 5.665, 11.222], [5.738, 10.232, 6.357], [9.437, 10.076, 14.992], [7.371, 8.259, 13.534], [4.572, 0.949, 10.717], [6.43, 6.566, 7.585], [2.278, 5.359, 12.964], [1.25, 0.537, 7.47], [0.655, 1.933, 5.35], [3.642, 8.702, 6.795], [6.142, 5.999, 9.107], [5.461, 5.458, 10.504], [7.95, 6.053, 11.568], [10.045, 1.346, 9.16], [5.294, 0.982, 13.25], [0.728, 7.141, 7.986], [2.226, 1.736, 9.569], [9.621, 7.134, 5.439], [8.644, 1.46, 8.324], [10.139, 5.967, 7.744], [3.02, 0.403, 5.677], [7.783, 6.849, 14.221], [1.441, 1.556, 14.213], [8.939, 10.019, 12.284], [4.657, 1.712, 15.952], [0.04, 8.372, 13.471], [3.317, 6.494, 12.456], [0.461, 9.756, 5.244], [7.756, 8.911, 12.065], [0.999, 1.764, 8.507], [6.509, 9.824, 11.533], [2.16, 6.698, 7.334], [1.228, 7.481, 9.497], [8.211, 4.562, 10.86], [4.944, 6.432, 6.871], [1.363, 0.512, 5.854], [7.755, 2.584, 9.102], [7.209, 1.354, 17.043], [7.773, 0.113, 8.098], [3.395, 0.576, 9.678], [8.379, 9.39, 5.928], [5.252, 3.653, 14.138], [7.14, 9.61, 6.985], [4.124, 10.233, 6.734], [3.674, 7.267, 7.506], [6.344, 6.113, 11.685], [10.28, 2.947, 6.334], [2.669, 8.046, 10.035], [10.055, 9.928, 13.453], [9.743, 3.668, 14.913], [7.22, 3.247, 10.469], [1.592, 6.593, 15.191], [0.056, 8.493, 7.391], [9.87, 8.713, 5.938], [5.849, 0.821, 11.736], [0.052, 2.379, 14.44], [2.717, 7.727, 11.605], [5.721, 3.866, 10.345], [0.855, 0.382, 13.237], [10.492, 4.854, 14.11], [9.252, 5.818, 6.387], [8.962, 2.128, 6.872], [8.25, 7.638, 11.099], [1.551, 5.168, 14.373], [9.746, 4.379, 5.743], [3.961, 7.389, 9.101], [6.796, 8.162, 7.648], [7.65, 5.815, 6.793], [4.055, 0.388, 8.228], [0.745, 3.134, 7.65], [2.692, 9.656, 9.988], [5.293, 6.618, 21.226], [6.712, 4.165, 16.841], [5.435, 0.046, 16.872], [0.185, 8.034, 15.378], [5.292, 2.734, 22.699], [7.103, 8.28, 18.6], [3.542, 4.03, 22.329], [1.643, 0.202, 17.301], [1.793, 2.735, 22.701], [7.044, 9.281, 22.326], [0.043, 0.252, 20.94], [7.042, 2.781, 20.744], [0.12, 6.621, 17.242], [5.295, 7.986, 22.697], [5.292, 10.427, 22.751], [3.971, 4.765, 17.447], [3.54, 2.78, 20.744], [8.764, 5.648, 17.366], [3.542, 9.281, 22.326], [8.835, 9.378, 18.738], [7.04, 4.03, 22.329], [10.421, 2.916, 18.525], [2.023, 9.047, 15.487], [1.652, 4.095, 18.378], [3.542, 0.253, 20.937], [8.743, 1.657, 19.162], [8.79, 6.617, 21.227], [0.046, 8.031, 20.74], [1.705, 9.344, 18.958], [10.376, 1.386, 17.274], [0.043, 9.278, 22.328], [7.172, 9.296, 16.817], [3.544, 5.503, 20.94], [9.836, 4.019, 16.523], [5.174, 1.689, 18.891], [1.792, 6.617, 21.224], [5.445, 9.362, 18.729], [8.163, 3.53, 14.543], [2.162, 4.3, 15.578], [8.793, 7.986, 22.698], [8.792, 10.427, 22.756], [7.067, 2.724, 18.571], [8.705, 4.142, 18.716], [3.524, 7.326, 16.863], [0.043, 2.778, 20.747], [8.79, 0.044, 16.98], [0.106, 8.107, 18.714], [3.6, 3.047, 18.701], [0.079, 9.28, 17.024], [5.294, 1.367, 21.226], [3.544, 8.03, 20.742], [1.792, 5.176, 22.752], [5.292, 5.177, 22.753], [2.123, 5.682, 17.132], [1.792, 1.367, 21.228], [8.794, 2.736, 22.701], [8.81, 6.957, 15.501], [5.559, 4.132, 19.152], [8.789, 5.176, 22.755], [7.041, 5.503, 20.939], [1.94, 6.834, 19.032], [7.046, 8.031, 20.741], [1.792, 7.985, 22.696], [7.045, 0.255, 20.938], [1.793, 10.426, 22.754], [3.551, 8.435, 18.676], [0.041, 4.031, 22.33], [3.547, 10.168, 17.532], [5.102, 6.845, 19.107], [8.838, 6.84, 19.068], [8.794, 1.368, 21.23], [0.04, 5.503, 20.941], [1.982, 1.164, 15.654], [4.396, 2.098, 14.276], [1.968, 1.657, 18.91], [5.518, 5.465, 18.003], [3.567, 8.236, 15.23], [4.894, 9.322, 15.385], [6.54, 5.943, 14.755], [8.53, 5.988, 13.063], [2.78, 2.249, 13.544], [6.616, 4.211, 15.036], [6.875, 6.527, 17.466], [3.925, 7.203, 13.814]]}, "structure_after_r2SCAN": {"cell_angstrom": [10.5, 10.5, 28.0], "elements": "O O O O O O Si O O O O O Si Si O O Si O O Si O O Si Si O O O Si O Si Si O O O O O Si O O O Si O O Si Si Si O Si Si Si Si Si O O Si Si O O O O O Si O O Si O O O O O O O Hf O Hf Hf O Hf Hf Hf O Hf O O O O O O O Hf Hf O Hf Hf O O O O Hf O O O Hf O O O O Hf O O O O O Hf O O O Hf Hf Hf O Hf O O O Hf Hf O O O O O O O O O O Hf Hf O O O Hf O O Ge O Ge Ge O O O O Ge O O", "tags": "110111010000111101000011111101010110011010100010111110011111100110000001211121212222122121212111212211212112111221112111122221221122122221211122111111111111", "positions_angstrom": [[6.885, 1.805, 11.507], [3.998, 5.534, 10.919], [5.738, 10.232, 6.357], [9.742, 9.509, 14.797], [7.444, 7.885, 13.5], [4.542, 0.761, 10.799], [6.43, 6.566, 7.585], [2.33, 5.008, 12.601], [1.25, 0.537, 7.47], [0.655, 1.933, 5.35], [3.642, 8.702, 6.795], [6.142, 5.999, 9.107], [5.474, 5.277, 10.396], [7.919, 5.78, 11.484], [10.041, 1.371, 9.164], [5.336, 0.658, 13.385], [0.728, 7.141, 7.986], [2.228, 1.692, 9.576], [9.621, 7.134, 5.439], [8.644, 1.46, 8.324], [10.139, 5.967, 7.744], [3.02, 0.403, 5.677], [7.895, 6.446, 14.111], [1.577, 0.996, 13.902], [9.0, 9.628, 12.18], [4.574, 1.394, 16.156], [0.174, 7.854, 13.172], [3.328, 6.222, 12.226], [0.461, 9.756, 5.244], [7.734, 8.612, 12.034], [0.999, 1.764, 8.507], [6.502, 9.601, 11.61], [2.16, 6.698, 7.334], [1.21, 7.45, 9.505], [8.162, 4.311, 10.779], [4.944, 6.432, 6.871], [1.363, 0.512, 5.854], [7.655, 2.46, 9.075], [7.422, 0.756, 16.687], [7.773, 0.113, 8.098], [3.384, 0.513, 9.688], [8.379, 9.39, 5.928], [5.25, 3.239, 14.174], [7.14, 9.61, 6.985], [4.124, 10.233, 6.734], [3.674, 7.267, 7.506], [6.312, 5.762, 11.698], [10.28, 2.947, 6.334], [2.663, 7.997, 10.029], [10.222, 9.422, 13.217], [9.862, 3.066, 14.517], [7.124, 3.039, 10.454], [1.692, 5.99, 14.891], [0.056, 8.493, 7.391], [9.87, 8.713, 5.938], [5.811, 0.588, 11.82], [0.145, 1.728, 14.149], [2.755, 7.585, 11.582], [5.662, 3.687, 10.194], [1.05, -0.179, 12.906], [10.654, 4.205, 13.69], [9.252, 5.818, 6.387], [8.962, 2.128, 6.872], [8.134, 7.363, 11.007], [1.681, 4.612, 14.001], [9.746, 4.379, 5.743], [3.961, 7.389, 9.101], [6.796, 8.162, 7.648], [7.65, 5.815, 6.793], [4.055, 0.388, 8.228], [0.745, 3.134, 7.65], [2.656, 9.604, 9.985], [5.587, 5.831, 20.893], [7.034, 3.534, 16.553], [5.7, -0.562, 16.768], [0.333, 7.477, 15.068], [5.586, 1.947, 22.366], [7.364, 7.554, 18.323], [3.837, 3.243, 21.996], [1.888, -0.539, 16.912], [2.087, 1.947, 22.369], [7.338, 8.494, 21.994], [0.337, -0.536, 20.608], [7.337, 1.993, 20.412], [0.364, 5.897, 16.963], [5.589, 7.199, 22.364], [5.587, 9.639, 22.418], [4.228, 4.122, 17.08], [3.835, 1.992, 20.412], [9.02, 4.932, 17.075], [3.837, 8.493, 21.994], [9.093, 8.631, 18.553], [7.335, 3.243, 21.996], [10.813, 2.194, 18.238], [2.218, 8.452, 15.292], [1.943, 3.362, 17.912], [3.837, -0.535, 20.605], [8.998, 0.814, 18.756], [9.085, 5.829, 20.894], [0.34, 7.244, 20.408], [1.941, 8.619, 18.625], [10.702, 0.729, 16.944], [0.337, 8.491, 21.995], [7.425, 8.711, 16.637], [3.838, 4.716, 20.607], [10.0, 3.395, 16.107], [5.533, 0.886, 18.602], [2.086, 5.829, 20.892], [5.688, 8.632, 18.462], [8.273, 3.014, 14.123], [2.396, 3.719, 15.142], [9.087, 7.198, 22.365], [9.086, 9.64, 22.423], [7.381, 2.057, 18.255], [9.051, 3.381, 18.415], [3.763, 6.7, 16.543], [0.338, 1.991, 20.414], [9.042, -0.546, 16.925], [0.359, 7.369, 18.408], [3.945, 2.222, 18.141], [0.244, 8.612, 16.787], [5.588, 0.58, 20.894], [3.838, 7.242, 20.41], [2.087, 4.389, 22.42], [5.586, 4.389, 22.421], [2.368, 5.03, 16.763], [2.087, 0.579, 20.896], [9.088, 1.948, 22.369], [8.985, 6.462, 15.339], [5.792, 3.36, 18.779], [9.083, 4.389, 22.422], [7.336, 4.715, 20.607], [2.225, 6.098, 18.701], [7.34, 7.244, 20.409], [2.086, 7.197, 22.363], [7.339, -0.533, 20.606], [2.088, 9.638, 22.422], [3.784, 7.731, 18.395], [0.336, 3.243, 21.998], [3.786, 9.518, 17.323], [5.36, 6.103, 18.796], [9.104, 6.093, 18.779], [9.089, 0.58, 20.897], [0.335, 4.715, 20.608], [2.233, 0.532, 15.287], [4.321, 1.738, 14.371], [2.23, 0.956, 18.578], [5.772, 4.756, 17.679], [3.805, 7.721, 15.014], [5.099, 8.842, 15.192], [6.699, 5.45, 14.589], [8.654, 5.679, 12.905], [2.872, 1.833, 13.318], [6.796, 3.704, 14.771], [7.144, 5.837, 17.197], [4.075, 6.714, 13.598]]}, "run_times": ["melt and quench of 2 cells with the learned potential PET-MAD, 64 runs (156 atoms): 2,518 to 5,607 s each on 4 vCPUs (AMD EPYC, Intel Xeon).", "r²SCAN relaxation, 128 runs (156 atoms): 89 to 1,239 s each on 16 vCPUs (AMD EPYC, Intel Xeon).", "HSE06 single point, 3 runs (156 atoms): 444 to 1,556 s each on 16 vCPUs (AMD EPYC, Intel Xeon)."]}